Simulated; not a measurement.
{"series": "infrared bands: dissociative adsorption, as the site's atoms change (reaction: PH₃(g) → PH₂* + H*; crystal: Si; face: (001)-2×1; cover of the other sites: none; site: the two atoms of one dimer)", "what_changes": "the site's atoms", "about": "These values are gathered from the members' own records, and the series may have further members that aren't given here. A pair of members is compared in the methods that have both. The methods disagree on it if two put it in opposite orders, each by more than any stated margin, and it's otherwise too close to tell if one is within that margin. Signs are counted likewise. A percentage is null where the mean size is within the margin. Agreement between methods doesn't show that they're right.", "quantities": [{"quantity": "the harmonic wavenumber of the mean M–H stretch of MH₂, after the step, in cm⁻¹", "methods_and_checks": ["Plane-wave PAW DFT on slabs in VASP 6.6.1, with each method's force constants at its own minimum, for the atoms around the named group alone. In the quantity's name, M stands for an added group's central atom, A for one of the face's own atoms other than C, N, O or a chalcogen, and Hal for a halogen. A mean is over r²SCAN+rVV10's modes of that motion, by our code's assignment, whatever their phase or intensity, so neither it nor a highest mode need be where a member's band peaks. The other methods' modes are matched to those. Anharmonicity, which these values lack, lowers a stretch of H by about 4%, or more if it's hydrogen-bonded. Against 31 measured bands of groups on semiconductors, r²SCAN+rVV10's wavenumbers (with anharmonicity for stretches of H, and otherwise harmonic) are a median 0.6% off, or 12 cm⁻¹, with 12 too high. 30 are within 6%, and the worst is 7% off. Of 23 differences of 20 cm⁻¹ or more between like bands, 23 have the right sign, and their median error is 30%. That passed our marks, which were a median of 2.5%, nine in ten within 6%, four signs in five, and differences to 50%."], "members": [{"member": "at the two atoms of one dimer (bare Ge and bare Ge)", "note": "Here it's the mean P–H stretch of PH₂ on Ge.", "r²SCAN+rVV10": 2349.0, "rev-vdW-DF2": 2257.0, "PBEsol": 2265.0}, {"member": "at the two atoms of one dimer (bare Si and bare C)", "note": "Here it's the mean P–H stretch of PH₂ on Si.", "r²SCAN+rVV10": 2360.0, "rev-vdW-DF2": 2266.0, "PBEsol": 2283.0}, {"member": "at the two atoms of one dimer (bare Si and bare Ge)", "note": "Here it's the mean P–H stretch of PH₂ on Si.", "r²SCAN+rVV10": 2345.0, "rev-vdW-DF2": 2249.0, "PBEsol": 2262.0}, {"member": "at the two atoms of one dimer (bare Si and bare Si)", "note": "Here it's the mean P–H stretch of PH₂ on Si.", "r²SCAN+rVV10": 2346.0, "rev-vdW-DF2": 2252.0, "PBEsol": 2264.0}], "agreement": {"margin": 10.0, "all methods": {"on_each_member's_sign": {"agree": 4, "disagree": 0}, "on_each_pair's_order": {"agree": 2, "disagree": 0, "too_close_to_tell": 4}}, "rev-vdW-DF2 against r²SCAN+rVV10": {"on_each_member's_sign": {"agree": 4, "disagree": 0}, "on_each_pair's_order": {"agree": 2, "disagree": 0, "too_close_to_tell": 4}, "mean_difference": -94.0, "mean_absolute_difference_as_percent_of_the_mean_size": 4.0, "mean_absolute_difference_in_changes_between_members_as_percent_of_their_mean_size": null}, "PBEsol against r²SCAN+rVV10": {"on_each_member's_sign": {"agree": 4, "disagree": 0}, "on_each_pair's_order": {"agree": 3, "disagree": 0, "too_close_to_tell": 3}, "mean_difference": -81.5, "mean_absolute_difference_as_percent_of_the_mean_size": 3.5, "mean_absolute_difference_in_changes_between_members_as_percent_of_their_mean_size": null}}}, {"quantity": "the harmonic wavenumber of the mean A–H stretch of AH, after the step, in cm⁻¹", "methods_and_checks": ["Plane-wave PAW DFT on slabs in VASP 6.6.1, with each method's force constants at its own minimum, for the atoms around the named group alone. In the quantity's name, M stands for an added group's central atom, A for one of the face's own atoms other than C, N, O or a chalcogen, and Hal for a halogen. A mean is over r²SCAN+rVV10's modes of that motion, by our code's assignment, whatever their phase or intensity, so neither it nor a highest mode need be where a member's band peaks. The other methods' modes are matched to those. Anharmonicity, which these values lack, lowers a stretch of H by about 4%, or more if it's hydrogen-bonded. Against 31 measured bands of groups on semiconductors, r²SCAN+rVV10's wavenumbers (with anharmonicity for stretches of H, and otherwise harmonic) are a median 0.6% off, or 12 cm⁻¹, with 12 too high. 30 are within 6%, and the worst is 7% off. Of 23 differences of 20 cm⁻¹ or more between like bands, 23 have the right sign, and their median error is 30%. That passed our marks, which were a median of 2.5%, nine in ten within 6%, four signs in five, and differences to 50%."], "members": [{"member": "at the two atoms of one dimer (bare Ge and bare Ge)", "note": "Here it's the mean Ge–H stretch of GeH on Ge and two Si.", "r²SCAN+rVV10": 2082.0, "rev-vdW-DF2": 1985.0, "PBEsol": 2015.0}, {"member": "at the two atoms of one dimer (bare Si and bare Ge)", "note": "Here it's the mean Ge–H stretch of GeH on three Si.", "r²SCAN+rVV10": 2082.0, "rev-vdW-DF2": 1985.0, "PBEsol": 2016.0}, {"member": "at the two atoms of one dimer (bare Si and bare Si)", "note": "Here it's the mean Si–H stretch of SiH on three Si.", "r²SCAN+rVV10": 2164.0, "rev-vdW-DF2": 2086.0, "PBEsol": 2100.0}], "agreement": {"margin": 10.0, "all methods": {"on_each_member's_sign": {"agree": 3, "disagree": 0}, "on_each_pair's_order": {"agree": 2, "disagree": 0, "too_close_to_tell": 1}}, "rev-vdW-DF2 against r²SCAN+rVV10": {"on_each_member's_sign": {"agree": 3, "disagree": 0}, "on_each_pair's_order": {"agree": 2, "disagree": 0, "too_close_to_tell": 1}, "mean_difference": -90.7, "mean_absolute_difference_as_percent_of_the_mean_size": 4.3, "mean_absolute_difference_in_changes_between_members_as_percent_of_their_mean_size": 23.2}, "PBEsol against r²SCAN+rVV10": {"on_each_member's_sign": {"agree": 3, "disagree": 0}, "on_each_pair's_order": {"agree": 2, "disagree": 0, "too_close_to_tell": 1}, "mean_difference": -65.7, "mean_absolute_difference_as_percent_of_the_mean_size": 3.1, "mean_absolute_difference_in_changes_between_members_as_percent_of_their_mean_size": 3.7}}}, {"quantity": "the harmonic wavenumber of the mean scissor of MH₂, after the step, in cm⁻¹", "methods_and_checks": ["Plane-wave PAW DFT on slabs in VASP 6.6.1, with each method's force constants at its own minimum, for the atoms around the named group alone. In the quantity's name, M stands for an added group's central atom, A for one of the face's own atoms other than C, N, O or a chalcogen, and Hal for a halogen. A mean is over r²SCAN+rVV10's modes of that motion, by our code's assignment, whatever their phase or intensity, so neither it nor a highest mode need be where a member's band peaks. The other methods' modes are matched to those. Anharmonicity, which these values lack, lowers a stretch of H by about 4%, or more if it's hydrogen-bonded. Against 31 measured bands of groups on semiconductors, r²SCAN+rVV10's wavenumbers (with anharmonicity for stretches of H, and otherwise harmonic) are a median 0.6% off, or 12 cm⁻¹, with 12 too high. 30 are within 6%, and the worst is 7% off. Of 23 differences of 20 cm⁻¹ or more between like bands, 23 have the right sign, and their median error is 30%. That passed our marks, which were a median of 2.5%, nine in ten within 6%, four signs in five, and differences to 50%."], "members": [{"member": "at the two atoms of one dimer (bare Ge and bare Ge)", "note": "Here it's the mean scissor of PH₂ on Ge.", "r²SCAN+rVV10": 1080.0, "rev-vdW-DF2": 1050.0, "PBEsol": 1029.0}, {"member": "at the two atoms of one dimer (bare Si and bare C)", "note": "Here it's the mean scissor of PH₂ on Si.", "r²SCAN+rVV10": 1073.0, "rev-vdW-DF2": 1043.0, "PBEsol": 1023.0}, {"member": "at the two atoms of one dimer (bare Si and bare Ge)", "note": "Here it's the mean scissor of PH₂ on Si.", "r²SCAN+rVV10": 1072.0, "rev-vdW-DF2": 1043.0, "PBEsol": 1023.0}, {"member": "at the two atoms of one dimer (bare Si and bare Si)", "note": "Here it's the mean scissor of PH₂ on Si.", "r²SCAN+rVV10": 1075.0, "rev-vdW-DF2": 1044.0, "PBEsol": 1023.0}], "agreement": {"margin": 10.0, "all methods": {"on_each_member's_sign": {"agree": 4, "disagree": 0}, "on_each_pair's_order": {"agree": 0, "disagree": 0, "too_close_to_tell": 6}}, "rev-vdW-DF2 against r²SCAN+rVV10": {"on_each_member's_sign": {"agree": 4, "disagree": 0}, "on_each_pair's_order": {"agree": 0, "disagree": 0, "too_close_to_tell": 6}, "mean_difference": -30.0, "mean_absolute_difference_as_percent_of_the_mean_size": 2.8, "mean_absolute_difference_in_changes_between_members_as_percent_of_their_mean_size": null}, "PBEsol against r²SCAN+rVV10": {"on_each_member's_sign": {"agree": 4, "disagree": 0}, "on_each_pair's_order": {"agree": 0, "disagree": 0, "too_close_to_tell": 6}, "mean_difference": -50.5, "mean_absolute_difference_as_percent_of_the_mean_size": 4.7, "mean_absolute_difference_in_changes_between_members_as_percent_of_their_mean_size": null}}}, {"quantity": "the harmonic wavenumber of the highest heavy-atom stretch of MH₂, after the step, in cm⁻¹", "methods_and_checks": ["Plane-wave PAW DFT on slabs in VASP 6.6.1, with each method's force constants at its own minimum, for the atoms around the named group alone. In the quantity's name, M stands for an added group's central atom, A for one of the face's own atoms other than C, N, O or a chalcogen, and Hal for a halogen. A mean is over r²SCAN+rVV10's modes of that motion, by our code's assignment, whatever their phase or intensity, so neither it nor a highest mode need be where a member's band peaks. The other methods' modes are matched to those. Anharmonicity, which these values lack, lowers a stretch of H by about 4%, or more if it's hydrogen-bonded. Against 31 measured bands of groups on semiconductors, r²SCAN+rVV10's wavenumbers (with anharmonicity for stretches of H, and otherwise harmonic) are a median 0.6% off, or 12 cm⁻¹, with 12 too high. 30 are within 6%, and the worst is 7% off. Of 23 differences of 20 cm⁻¹ or more between like bands, 23 have the right sign, and their median error is 30%. That passed our marks, which were a median of 2.5%, nine in ten within 6%, four signs in five, and differences to 50%."], "members": [{"member": "at the two atoms of one dimer (bare Ge and bare Ge)", "note": "Here it's the highest heavy-atom stretch of PH₂ on Ge.", "r²SCAN+rVV10": 345.0, "rev-vdW-DF2": 329.0, "PBEsol": 338.0}, {"member": "at the two atoms of one dimer (bare Si and bare Ge)", "note": "Here it's the highest heavy-atom stretch of PH₂ on Si.", "r²SCAN+rVV10": 465.0, "rev-vdW-DF2": 447.0, "PBEsol": 453.0}, {"member": "at the two atoms of one dimer (bare Si and bare Si)", "note": "Here it's the highest heavy-atom stretch of PH₂ on Si.", "r²SCAN+rVV10": 465.0, "rev-vdW-DF2": 447.0, "PBEsol": 454.0}], "agreement": {"margin": 10.0, "all methods": {"on_each_member's_sign": {"agree": 3, "disagree": 0}, "on_each_pair's_order": {"agree": 2, "disagree": 0, "too_close_to_tell": 1}}, "rev-vdW-DF2 against r²SCAN+rVV10": {"on_each_member's_sign": {"agree": 3, "disagree": 0}, "on_each_pair's_order": {"agree": 2, "disagree": 0, "too_close_to_tell": 1}, "mean_difference": -17.3, "mean_absolute_difference_as_percent_of_the_mean_size": 4.1, "mean_absolute_difference_in_changes_between_members_as_percent_of_their_mean_size": 1.7}, "PBEsol against r²SCAN+rVV10": {"on_each_member's_sign": {"agree": 3, "disagree": 0}, "on_each_pair's_order": {"agree": 2, "disagree": 0, "too_close_to_tell": 1}, "mean_difference": -10.0, "mean_absolute_difference_as_percent_of_the_mean_size": 2.4, "mean_absolute_difference_in_changes_between_members_as_percent_of_their_mean_size": 4.2}}}]}